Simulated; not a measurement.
{"formula": "AlSCl", "space_group": "C2/m", "property": "band gap", "method": {"name": "HSE06, without phonons or spin–orbit coupling, but for the values that name the coupling", "program": "dft", "known_error": "In our tests on crystals other than halides to which it gave 4 to 6 eV, HSE06 missed 14 measured band gaps by 0.4 eV on average, nearly always too narrow, and 28 edges of absorption by as much, either way."}, "notes": ["HSE06's band edges were sought on its k-mesh, at points where the ground state's bands lie at or near their edges, and where its own levels pointed to a narrower gap. So a place that symmetry doesn't fix is usually taken from those bands, and is only rough.", "Coordinates of k are in the reciprocal axes of the conventional cell."], "structure": {"cell": {"a": 13.65, "b": 3.652, "c": 6.458, "beta": 118.11}, "sites": [["Al", "4i", 0.173, 0, 0.0444], ["S", "4i", 0.3645, 0, 0.1934], ["Cl", "4i", 0.1165, 0, 0.2957]], "relaxed_in": "r²SCAN+rVV10", "starting_structure": "a calculated one from the Open Quantum Materials Database"}, "values": {"band_gap_eV": 4.89, "gap_type": "indirect", "valence_top_at": "near k = (0, 0.13, 0)", "conduction_bottom_at": "zone-boundary point k = (1, 0, 0)", "least_direct_gap_eV": 4.99, "least_direct_gap_at": "Γ", "band_gap_with_spin_orbit_eV": 4.89}, "ground_state": {"method": "r²SCAN+rVV10", "program": "dft", "energy_above_hull_meV_per_atom": 20, "band_gap_eV": 4.3, "magnetic_order": "none"}, "notes_on_the_results": {"notes": ["Spin–orbit coupling doesn't change the gap in r²SCAN on this structure, and so is taken not to change HSE06's."]}, "run_times": {"this_property": ["HSE06 single point with band energies (6 atoms, 45 k-points, bands at 4 k-points): 6 s on 16 vCPUs (Intel Xeon).", "r²SCAN single point, 2 runs (6 atoms): 6 s (64 k-points) and 9 s (288 k-points) on 4 vCPUs (Intel Xeon).", "r²SCAN single point with band energies, 2 runs (6 atoms, 64 k-points): 4 s (bands at 19 k-points) and 11 s (bands at 113 k-points) on 4 vCPUs (Intel Xeon).", "r²SCAN+SOC single point with band energies (6 atoms, 64 k-points, with a search for the band edges over many further k-points): 5 s on 16 vCPUs (AMD EPYC).", "Together these used 4.9 vCPU-minutes.", "Of these, the runs added for a study of the band edges with spin–orbit coupling (methods run: r²SCAN, r²SCAN+SOC) used 3.3 vCPU-minutes.", "A calculation may also rest on runs that weren't added for it."]}}